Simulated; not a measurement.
{"formula": "YbInBr3", "space_group": "Cmcm", "property": "refractive index and optical absorption", "method": {"name": "r²SCAN+rVV10 by independent particles, moved to HSE06's gap, without excitons, local fields, phonons or spin–orbit coupling", "program": "dft", "known_error": "We have no test on compounds of ytterbium, and in our tests on 54 other crystals with direct gaps over 1.2 eV, it missed the refractive index measured below the gap by 3% on average."}, "notes": ["The onsets share the error of HSE06's gap. In our tests on two compounds of divalent ytterbium, HSE06's gap without spin–orbit coupling was 0.3 and 0.85 eV narrower than the measured one.", "HSE06 puts ytterbium's filled 4f levels too high, so a gap that starts from them is too narrow, and far too narrow with the coupling.", "Coordinates of k are in the reciprocal axes of the conventional cell.", "The remaining notes are on the crystal's structure and ground state.", "r²SCAN binds trivalent Yb too weakly, by about 0.6 eV for each Yb atom beyond its usual error, and divalent YbCl₂ by 0.4, in our tests against measurement.", "r²SCAN puts ytterbium's filled 4f states too high, so the real gap may be much wider than r²SCAN's.", "With spin–orbit coupling a gap in r²SCAN+rVV10 is usually too narrow, so it needn't be nearer the real one than the gap without."], "caution": "Some of these results are doubtful; see the notes after them.", "values": {"refractive_index_at_long_wavelengths": 2.06, "electronic_permittivity": 4.26, "refractive_index_at_589_nm": 2.21, "refractive_index_at_589_nm_by_polarisation": {"along a": 2.25, "along b": 2.21, "along c": 2.18}, "birefringence_at_long_wavelengths": 0.036, "birefringence_at_589_nm": 0.069, "abbe_number": null, "onset_of_direct_absorption_at_1_per_μm_eV": 2.4, "onset_above_band_gap_eV": 0.04, "onset_of_direct_absorption_at_10_per_μm_eV": 2.67, "direct_absorption_at_589_nm_per_μm": 0, "efficiency_of_an_ideal_solar_cell_0.5_μm_thick_by_direct_absorption_percent": 13.7}, "structure": {"cell": {"a": 4.184, "b": 13.859, "c": 10.834}, "sites": [["Yb", "4a", 0, 0, 0], ["In", "4c", 0, 0.2588, 0.25], ["Br", "4c", 0, 0.9356, 0.25], ["Br", "8f", 0, 0.3624, 0.5465]], "relaxed_in": "r²SCAN+rVV10", "starting_structure": "a calculated one from the Alexandria database"}, "ground_state": {"method": "r²SCAN+rVV10", "program": "dft", "energy_above_hull_meV_per_atom": 25, "magnetic_order": "none"}, "notes_on_the_results": {"notes": ["The shift to HSE06's gap, of 2.00 eV, is probably set by d or f levels. It would then be false for the other transitions, and this spectrum far from the real one.", "Every transition is moved up by 2.00 eV, which makes the least direct gap 2.36 eV, as in HSE06. That is also its band gap.", "The transition across r²SCAN+rVV10's least direct gap, at the zone-boundary point k = (0, 1, 0), is weak: its Kane energy 2|p|²/m is 0.06 eV, as a mean over polarisations (0.15 along a, 0.00 along b and 0.03 along c). That is summed over the 4 transitions within about 0.03 eV of the lowest. No transition at that point up to 3.0 eV higher has a mean Kane energy of 1 eV.", "Some polarisation reaches 1 per μm at 2.37 eV, and at 2.58 eV all of them do, a spread of 0.22 eV. By axis, it is first reached at 2.37 eV along a, 2.49 eV along b and 2.58 eV along c.", "Up to 9 eV, the mean ε₂, smoothed by 0.1 eV, has 5 peaks, of which the lowest in energy and the most prominent are 2.2 at 2.8 eV, 1.8 at 3.6 eV, 5.0 at 6.3 eV and 6.8 at 7.1 eV.", "The mean index rises by 0.2618 from 656 to 486 nm, for an Abbe number of 4.6, which doesn't count, since the crystal absorbs at or near those wavelengths.", "The mean indices, the absorption, its onsets and the efficiency are from n and k averaged over the three principal polarisations, whose permittivities are the eigenvalues of the complex tensor. The electronic permittivity is the mean of those eigenvalues in the static limit, and so needn't be the mean index squared.", "Sunlight (AM1.5G) offers 8.1 mA/cm² above the band gap of 2.36 eV, of which a film 500 nm thick on a mirror, with no reflection at its front, absorbs 7.3. With only the radiative loss of a perfect absorber with that gap, a film's efficiency would be 13.7%. That is as uncertain as the absorption near the edge.", "The shift exceeds the gap that it corrects, so the strength of the absorption near the edge is uncertain. r²SCAN+rVV10 misplaces the f levels of Yb, so the transitions from or to them are unreliable.", "Spin–orbit coupling, which is left out, narrows the least direct gap by 0.64 eV, and may move the onsets by as much. The absorption at 589 nm could then be much stronger. A solar cell's efficiency could be far from this one."]}, "run_times": {"this_property": ["HSE06 single point with band energies (10 atoms, 81 k-points, bands at 7 k-points): 6.5 min on 16 vCPUs (Intel Xeon).", "r²SCAN+rVV10 single point with independent-particle optics (10 atoms, 120 k-points, 60-point k-mesh for the optics, 123 bands, k·p interpolation between the k-points): 1.8 min on 4 vCPUs (Intel Xeon).", "r²SCAN+rVV10 single point with independent-particle optics (10 atoms, 120 k-points, 1 k-point for the optics, 24 empty bands): 61 s on 4 vCPUs (Intel Xeon).", "Together these used 1.9 vCPU-hours."]}}